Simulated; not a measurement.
{"material": "Ta(110) on Ta₃N₅(011) (pseudobrookite structure)", "family": "metal films on ceramics with which they would react", "design": {"metal": "Ta(110)", "substrate": "Ta3N5(011)"}, "interface": "Ta(110) on Ta₃N₅(011) (pseudobrookite structure)", "metal_structure": "bcc", "model": "A clean film on a clean face, at 0 K. It is strained to a common cell with at least six of its atoms to a layer, and never to a smaller one or a multiple of that, even where the two lattices match, so it usually meets the face at many different sites. The work of adhesion is the work to part them, or twice the metal's surface energy if that is less. The contact angle follows from it by the Young–Dupré equation.", "method": "r²SCAN+rVV10 with PAW at 450 eV, in the DFT code. The learned potential PET-MAD searched for the face's reconstruction and the film's placing, and DFT relaxed the lowest that it found, with the ceramic's lower half held and the film's outer layers rigid. There is no dipole correction. Each material's crystal and surface energy, and an insulator's band edges, were calculated once beforehand, and aren't among this design's timed runs.", "check_against_measurements": {"summary": "This method failed its check. On 45 pairs that would react, changes in the work of adhesion were 1.3 J/m² from those of liquid drops, mostly read at second hand, where 0.45 was allowed and predicting none gives 0.94. Under half of the large changes had the right sign. The drops' works were divided by 0.78, for temperature. A real drop lies on the products of its reaction, while this film lies on the unreacted crystal. The angle was not scored, and the height and any barrier are unchecked.", "properties": {}}, "warnings": ["A barrier below about 1 eV may be no barrier at all, since r²SCAN's Fermi level stops near its own conduction edge, which lies up to 0.8 eV below HSE06's."], "work_of_adhesion_J_per_m2": 3.04, "work_to_part_J_per_m2": 3.04, "work_to_part_before_sides_relax_J_per_m2": 5.54, "work_to_part_by_PET_MAD_J_per_m2": 2.45, "given_back_as_sides_relax_J_per_m2": {"film": 0.49, "ceramic": 2.01}, "contact_angle_degrees": 86, "metal_surface_energy_J_per_m2": 2.86, "ceramic_surface_energy_mean_of_both_faces_J_per_m2": 1.81, "first_layer_above_highest_ceramic_atom_angstrom": 1.1, "first_layer_to_nearest_ceramic_atom": {"Ta–N": {"least_angstrom": 2.05, "mean_angstrom": 2.27, "film_atoms": 15, "film_atoms_near_the_least": 14, "near_means_within_angstrom": 0.35}, "Ta–Ta": {"least_angstrom": 2.55, "mean_angstrom": 3.07, "film_atoms": 15, "film_atoms_near_the_least": 4, "near_means_within_angstrom": 0.35}}, "in_the_top_angstrom_of_a_cell_of_the_bare_face": "2 N and 1 Ta", "area_angstrom2": 112.2, "film_principal_strains": [0.0164, -0.0415], "angle_as_laid_between_film_shortest_in_plane_bond_and_face_shortest_repeat_degrees": 20.6, "k_mesh": [3, 2, 1], "electron_barrier_with_HSE06_edges_eV": 0.24, "ceramic_HSE06_gap_on_its_mesh_eV": 2.29, "barrier_range_over_the_middle_atoms_eV": 1.38, "barrier_definition": "The bulk's HSE06 conduction edge, lined up on the electrostatic potential at the slab's middle atoms, less the slab's r²SCAN+rVV10 Fermi level. The range is the span of those atoms' line-ups. That span is between single sites of a thin, relaxed slab, and isn't the mean's error. In 173 test designs the innermost atoms alone moved the mean by at most about 0.25 eV.", "bulk_HSE06_and_r2SCAN_edges_seconds_on_16_CPUs": 50, "crystals": ["Ta₃N₅ is indexed in Cmcm, with a = 3.869 Å, b = 10.242 Å, c = 10.269 Å, as DFT relaxed it. It started from the Crystallography Open Database's entry 1005006, which PET-MAD relaxed first."], "structure_relaxed_by_PET_MAD": {"cell_angstrom": [[7.737, 0.0, 0.0], [0.0, 14.504, 0.0], [0.0, 0.0, 30.612]], "elements": ["N", "N", "Ta", "Ta", "N", "N", "N", "N", "Ta", "Ta", "N", "N", "Ta", "Ta", "N", "N", "N", "N", "Ta", "Ta", "N", "N", "Ta", "Ta", "N", "N", "N", "N", "Ta", "Ta", "N", "N", "N", "N", "Ta", "Ta", "N", "N", "N", "N", "Ta", "Ta", "N", "N", "Ta", "Ta", "N", "N", "N", "N", "Ta", "Ta", "N", "N", "Ta", "Ta", "N", "N", "N", "N", "Ta", "Ta", "N", "N", "N", "N", "Ta", "Ta", "N", "N", "N", "N", "Ta", "Ta", "N", "N", "Ta", "Ta", "N", "N", "N", "N", "Ta", "Ta", "N", "N", "Ta", "Ta", "N", "N", "N", "N", "Ta", "Ta", "N", "N", "Ta", "Ta", "Ta", "Ta", "Ta", "Ta", "Ta", "Ta", "Ta", "Ta", "Ta", "Ta", "Ta", "Ta", "Ta", "Ta", "Ta", "Ta", "Ta", "Ta", "Ta", "Ta", "Ta", "Ta", "Ta", "Ta", "Ta", "Ta", "Ta", "Ta", "Ta", "Ta", "Ta", "Ta", "Ta", "Ta", "Ta", "Ta", "Ta", "Ta", "Ta", "Ta", "Ta", "Ta", "Ta", "Ta", "Ta", "Ta", "Ta", "Ta", "Ta", "Ta", "Ta", "Ta", "Ta", "Ta", "Ta", "Ta", "Ta", "Ta"], "positions_angstrom": [[3.867, 0.486, 5.5], [7.736, 0.486, 5.5], [1.933, 0.305, 6.056], [5.802, 0.305, 6.056], [7.736, 6.814, 6.424], [3.868, 6.814, 6.424], [1.934, 9.302, 6.699], [5.802, 9.302, 6.699], [7.737, 8.591, 7.091], [3.868, 8.591, 7.091], [1.933, 13.097, 6.981], [5.802, 13.097, 6.981], [1.934, 11.202, 7.47], [5.802, 11.202, 7.47], [7.736, 3.656, 7.608], [3.868, 3.656, 7.608], [7.737, 10.793, 7.864], [3.868, 10.793, 7.864], [1.933, 3.276, 8.118], [5.802, 3.276, 8.118], [1.933, 1.162, 7.839], [5.802, 1.162, 7.839], [7.736, 5.824, 8.02], [3.868, 5.824, 8.02], [1.934, 5.338, 8.497], [5.802, 5.338, 8.497], [7.737, 7.782, 8.84], [3.868, 7.782, 8.84], [1.934, 14.047, 8.973], [5.802, 14.047, 8.973], [1.934, 11.832, 9.39], [5.802, 11.832, 9.39], [7.737, 13.71, 9.492], [3.868, 13.71, 9.492], [7.737, 11.438, 9.862], [3.868, 11.438, 9.862], [1.933, 3.105, 10.029], [5.802, 3.105, 10.029], [7.737, 5.566, 10.435], [3.868, 5.566, 10.435], [1.934, 5.056, 10.703], [5.803, 5.056, 10.703], [0.0, 9.701, 10.712], [3.869, 9.701, 10.712], [0.0, 7.664, 10.85], [3.869, 7.664, 10.85], [1.934, 0.124, 11.139], [5.803, 0.124, 11.139], [1.934, 7.185, 11.331], [5.803, 7.185, 11.331], [0.007, 14.166, 11.627], [3.852, 14.155, 11.65], [-0.097, 12.142, 11.818], [3.966, 12.154, 11.808], [1.935, 2.257, 11.822], [5.821, 2.212, 11.809], [7.744, 1.744, 12.123], [3.88, 1.734, 12.138], [1.952, 4.146, 12.452], [5.776, 4.168, 12.477], [7.704, 10.394, 12.682], [3.874, 10.403, 12.681], [7.728, 8.19, 12.942], [3.866, 8.178, 12.942], [1.924, 10.09, 13.135], [5.779, 9.931, 13.342], [1.931, 7.909, 13.317], [5.798, 7.785, 13.245], [7.855, 14.116, 13.719], [3.708, 14.121, 13.768], [1.94, 1.996, 14.063], [5.836, 1.983, 14.014], [7.759, 1.527, 14.462], [3.917, 1.523, 14.368], [1.881, 6.109, 14.156], [5.851, 6.162, 14.4], [1.859, 4.056, 14.49], [5.814, 4.142, 14.435], [7.74, 11.168, 14.676], [3.805, 11.383, 14.568], [7.696, 3.704, 14.949], [3.871, 3.645, 15.122], [1.981, 10.656, 15.234], [5.72, 10.876, 15.278], [1.983, 8.714, 15.523], [5.231, 9.222, 16.244], [7.758, 13.09, 15.365], [3.863, 13.206, 15.512], [1.819, 12.399, 16.416], [5.816, 12.936, 15.763], [7.8, 0.732, 16.346], [4.227, 1.03, 16.355], [1.847, 6.78, 15.964], [5.662, 7.303, 16.083], [7.724, 6.608, 16.86], [3.777, 6.964, 16.543], [8.649, 13.778, 17.904], [5.938, 12.668, 17.87], [11.041, 11.791, 18.015], [8.702, 16.568, 17.793], [6.049, 15.586, 17.702], [11.214, 14.683, 18.114], [8.636, 19.426, 17.895], [5.973, 18.302, 18.239], [11.333, 17.492, 17.095], [8.52, 22.601, 18.203], [6.258, 21.157, 18.464], [11.315, 20.247, 18.126], [8.484, 10.936, 17.978], [6.005, 24.283, 18.097], [11.14, 23.358, 17.568], [9.907, 12.733, 20.392], [7.329, 11.773, 20.36], [4.74, 10.803, 20.382], [9.865, 15.597, 20.383], [7.3, 14.645, 20.319], [4.765, 13.658, 20.396], [9.997, 18.454, 20.282], [7.418, 17.46, 20.339], [4.756, 16.525, 20.249], [9.958, 21.39, 20.333], [7.477, 20.337, 20.53], [4.835, 19.45, 20.525], [9.924, 24.33, 20.311], [7.326, 23.358, 20.488], [4.702, 22.426, 20.394], [8.646, 13.661, 22.782], [6.067, 12.694, 22.782], [11.225, 11.727, 22.782], [8.646, 16.561, 22.782], [6.067, 15.594, 22.782], [11.225, 14.628, 22.782], [8.646, 19.462, 22.782], [6.067, 18.495, 22.782], [11.225, 17.528, 22.782], [8.646, 22.363, 22.782], [6.067, 21.396, 22.782], [11.225, 20.429, 22.782], [8.646, 10.76, 22.782], [6.067, 24.297, 22.782], [11.225, 23.33, 22.782], [9.936, 12.694, 25.112], [7.357, 11.727, 25.112], [4.778, 10.76, 25.112], [9.936, 15.594, 25.112], [7.357, 14.628, 25.112], [4.778, 13.661, 25.112], [9.936, 18.495, 25.112], [7.357, 17.528, 25.112], [4.778, 16.561, 25.112], [9.936, 21.396, 25.112], [7.357, 20.429, 25.112], [4.778, 19.462, 25.112], [9.936, 24.297, 25.112], [7.357, 23.33, 25.112], [4.778, 22.363, 25.112]]}, "structure_relaxed_by_DFT": {"cell_angstrom": [[7.737, 0.0, 0.0], [0.0, 14.504, 0.0], [0.0, 0.0, 30.612]], "elements": ["N", "N", "Ta", "Ta", "N", "N", "N", "N", "Ta", "Ta", "N", "N", "Ta", "Ta", "N", "N", "N", "N", "Ta", "Ta", "N", "N", "Ta", "Ta", "N", "N", "N", "N", "Ta", "Ta", "N", "N", "N", "N", "Ta", "Ta", "N", "N", "N", "N", "Ta", "Ta", "N", "N", "Ta", "Ta", "N", "N", "N", "N", "Ta", "Ta", "N", "N", "Ta", "Ta", "N", "N", "N", "N", "Ta", "Ta", "N", "N", "N", "N", "Ta", "Ta", "N", "N", "N", "N", "Ta", "Ta", "N", "N", "Ta", "Ta", "N", "N", "N", "N", "Ta", "Ta", "N", "N", "Ta", "Ta", "N", "N", "N", "N", "Ta", "Ta", "N", "N", "Ta", "Ta", "Ta", "Ta", "Ta", "Ta", "Ta", "Ta", "Ta", "Ta", "Ta", "Ta", "Ta", "Ta", "Ta", "Ta", "Ta", "Ta", "Ta", "Ta", "Ta", "Ta", "Ta", "Ta", "Ta", "Ta", "Ta", "Ta", "Ta", "Ta", "Ta", "Ta", "Ta", "Ta", "Ta", "Ta", "Ta", "Ta", "Ta", "Ta", "Ta", "Ta", "Ta", "Ta", "Ta", "Ta", "Ta", "Ta", "Ta", "Ta", "Ta", "Ta", "Ta", "Ta", "Ta", "Ta", "Ta", "Ta", "Ta", "Ta"], "positions_angstrom": [[3.867, 0.486, 5.5], [7.736, 0.486, 5.5], [1.933, 0.305, 6.056], [5.802, 0.305, 6.056], [7.736, 6.814, 6.424], [3.868, 6.814, 6.424], [1.934, 9.302, 6.699], [5.802, 9.302, 6.699], [7.737, 8.591, 7.091], [3.868, 8.591, 7.091], [1.933, 13.097, 6.981], [5.802, 13.097, 6.981], [1.934, 11.202, 7.47], [5.802, 11.202, 7.47], [7.736, 3.656, 7.608], [3.868, 3.656, 7.608], [7.737, 10.793, 7.864], [3.868, 10.793, 7.864], [1.933, 3.276, 8.118], [5.802, 3.276, 8.118], [1.933, 1.162, 7.839], [5.802, 1.162, 7.839], [7.736, 5.824, 8.02], [3.868, 5.824, 8.02], [1.934, 5.338, 8.497], [5.802, 5.338, 8.497], [7.737, 7.782, 8.84], [3.868, 7.782, 8.84], [1.934, 14.047, 8.973], [5.802, 14.047, 8.973], [1.934, 11.832, 9.39], [5.802, 11.832, 9.39], [7.737, 13.71, 9.492], [3.868, 13.71, 9.492], [7.737, 11.438, 9.862], [3.868, 11.438, 9.862], [1.933, 3.105, 10.029], [5.802, 3.105, 10.029], [7.737, 5.566, 10.435], [3.868, 5.566, 10.435], [1.934, 5.056, 10.703], [5.803, 5.056, 10.703], [0.0, 9.701, 10.712], [3.869, 9.701, 10.712], [0.0, 7.664, 10.85], [3.869, 7.664, 10.85], [1.934, 0.124, 11.139], [5.803, 0.124, 11.139], [1.934, 7.185, 11.331], [5.803, 7.185, 11.331], [0.012, 14.163, 11.654], [3.84, 14.153, 11.68], [-0.021, 12.145, 11.803], [3.901, 12.144, 11.81], [1.936, 2.293, 11.872], [5.812, 2.228, 11.831], [7.744, 1.76, 12.128], [3.871, 1.738, 12.148], [1.96, 4.197, 12.471], [5.764, 4.192, 12.46], [7.73, 10.39, 12.699], [3.883, 10.396, 12.715], [7.724, 8.176, 12.917], [3.882, 8.166, 12.927], [1.94, 9.959, 13.255], [5.808, 9.959, 13.26], [1.938, 7.843, 13.225], [5.804, 7.791, 13.235], [7.82, 14.167, 13.73], [3.681, 14.126, 13.8], [1.934, 2.039, 14.073], [5.824, 2.014, 14.015], [7.77, 1.54, 14.495], [3.902, 1.527, 14.432], [1.886, 6.166, 14.24], [5.829, 6.181, 14.381], [1.869, 4.193, 14.55], [5.791, 4.145, 14.425], [7.813, 11.265, 14.57], [3.847, 11.301, 14.592], [7.689, 3.771, 14.96], [3.859, 3.68, 15.14], [1.969, 10.638, 15.283], [5.816, 10.943, 15.208], [1.513, 9.251, 16.636], [5.918, 9.211, 16.053], [7.781, 13.128, 15.386], [3.863, 13.156, 15.526], [1.811, 12.34, 16.491], [5.838, 13.005, 15.727], [7.883, 0.738, 16.36], [4.24, 1.037, 16.335], [1.725, 7.159, 15.965], [5.609, 7.288, 16.057], [7.629, 6.737, 16.858], [3.652, 7.343, 16.422], [8.661, 13.816, 17.907], [5.991, 12.71, 17.844], [11.128, 11.841, 18.06], [8.71, 16.68, 17.754], [6.075, 15.667, 17.761], [11.236, 14.743, 18.068], [8.68, 19.559, 17.869], [6.061, 18.425, 18.126], [11.34, 17.608, 17.202], [8.561, 22.573, 18.34], [6.185, 21.262, 18.481], [11.267, 20.434, 17.994], [8.532, 10.877, 17.958], [5.949, 24.365, 18.006], [11.113, 23.398, 17.95], [9.908, 12.798, 20.373], [7.317, 11.856, 20.356], [4.747, 10.873, 20.376], [9.884, 15.671, 20.344], [7.328, 14.715, 20.312], [4.773, 13.732, 20.383], [9.958, 18.518, 20.217], [7.403, 17.534, 20.31], [4.772, 16.588, 20.215], [9.967, 21.411, 20.399], [7.441, 20.384, 20.492], [4.783, 19.463, 20.4], [9.925, 24.398, 20.376], [7.289, 23.446, 20.468], [4.707, 22.465, 20.434], [8.638, 13.724, 22.715], [6.059, 12.757, 22.715], [11.217, 11.79, 22.715], [8.638, 16.625, 22.715], [6.059, 15.658, 22.715], [11.217, 14.691, 22.715], [8.638, 19.526, 22.715], [6.059, 18.559, 22.715], [11.217, 17.592, 22.715], [8.638, 22.426, 22.715], [6.059, 21.46, 22.715], [11.217, 20.493, 22.715], [8.638, 10.824, 22.715], [6.059, 24.36, 22.715], [11.217, 23.393, 22.715], [9.927, 12.757, 25.046], [7.348, 11.79, 25.046], [4.769, 10.824, 25.046], [9.927, 15.658, 25.046], [7.348, 14.691, 25.046], [4.769, 13.724, 25.046], [9.927, 18.559, 25.046], [7.348, 17.592, 25.046], [4.769, 16.625, 25.046], [9.927, 21.46, 25.046], [7.348, 20.493, 25.046], [4.769, 19.526, 25.046], [9.927, 24.36, 25.046], [7.348, 23.393, 25.046], [4.769, 22.426, 25.046]]}, "notes_on_the_results": {"warnings": ["By PET-MAD's energies of known phases, these two would react, by 0.35 eV an atom. This is their contact before any new phase has grown."]}, "run_times": ["search of a film's placings with PET-MAD (156 atoms): 271 s on 16 vCPUs (AMD EPYC).", "r²SCAN+rVV10 relaxation of a slab, 5 runs (60 to 156 atoms): 47 to 2,336 s each on 16 vCPUs (AMD EPYC).", "r²SCAN+rVV10 levels of a slab (156 atoms): 103 s on 16 vCPUs (AMD EPYC)."]}